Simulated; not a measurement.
{"formula": "YNbO4", "space_group": "C2/c", "property": "relaxed structure and formation energy", "method": {"name": "r²SCAN", "program": "dft", "known_error": "On oxides and halides in our tests, it missed measured formation enthalpies by 0.07 eV per atom and volumes by 1% on average. Its competing phases and elements may have used one too. Put on one zero, their energies agreed within 0.13 meV per atom in nine of ten, but about one magnetic run in fifty ended in another state."}, "notes": ["A learned potential took the relaxation's first steps, and DFT finished it. No distortion of lower symmetry was looked for, except any that an order of spins or orbitals brings, so the crystal may be unstable against one.", "The hull is built from a list of measured and predicted phases of these elements, in the same method. Most of those were relaxed by a learned potential and then loosely by DFT, which in a few left the potential's cell as it was.", "In our tests the cohesive energies of 22 transition metals missed by 0.4 eV per atom on average, and a compound carries its elements' errors in proportion.", "A label such as O1 counts that element's sites, in the structure's order.", "The formation energy is relative to hcp Y (ferromagnetic in r²SCAN, unlike the real metal; the moments lower that metal by about 40 meV per Y atom), bcc Nb and O₂ molecules.", "In a wide-gap oxide of Ti, V, Nb, Ta, Mo or W, the gap in r²SCAN is typically 0 to 15% below the measured edge of absorption, by our tests."], "values": {"formation_energy_eV_per_atom": -3.463, "energy_above_hull_meV_per_atom": 0, "cohesive_energy_eV_per_atom": 7.12, "band_gap_eV": 4.14, "gap_is_direct": false, "least_direct_gap_eV": 4.31, "density_g_per_cm3": 5.53, "volume_Å3_per_atom": 12.31, "magnetic_order": "none", "dimensions_of_bonding": 3, "is_polar": false, "nearest_neighbours_Å": {"Nb–O": 1.85, "Y–O": 2.31}, "neighbours": {"Y": "8 O at 2.31 to 2.41 Å", "Nb": "6 O (2 at 1.85, 2 at 1.92 and 2 at 2.47 Å) [2 more O at 3.02 Å]", "O1": "1 Nb at 1.85 Å and 2 Y at 2.31 and 2.38 Å", "O2": "2 Nb at 1.92 and 2.47 Å and 2 Y at 2.33 and 2.41 Å"}, "shortest_distances_of_other_pairs_Å": {"Nb–Nb": 3.48, "Y–Nb": 3.55, "Y–Y": 3.76}, "lowest_mixture_of_other_formulas": [{"formula": "Y3NbO7", "space_group": "C222_1", "share_of_atoms": 0.611, "formation_energy_eV_per_atom": -3.644, "structure_is_by_analogy": true}, {"formula": "Nb2O5", "space_group": "C2/c", "share_of_atoms": 0.389, "formation_energy_eV_per_atom": -2.889, "structure_is_from": "the Materials Project"}], "energy_above_that_mixture_meV_per_atom": -113}, "measured": ["Measured at an unlisted temperature: a = 7.037 Å, b = 10.945 Å, c = 5.072 Å and β = 131.37° (Kristallografiya 26, 67, 1981; COD 1530910). The relaxed volume is 0.8% larger. In the measured cell, the relaxed fractional coordinates put every atom within 0.04 Å of its measured place.", "The measured optical gap is 4.4 eV, at an unstated temperature, from Tauc plots of transmittance, on a single crystal, taken here to be of the form with space group C2/c (Zhou et al., 2024).", "Measured: band gap 4.55 eV (monoclinic fergusonite, powder, UV-vis diffuse reflectance).", "Measured: band gap 4.1 eV.", "Measured: band gap 4.1 eV (powder, absorption edge and luminescence excitation).", "Measured: density 5.57 g/cm³ (β-fergusonite, calculated from cell).", "Measured: optical gap 4.3 eV (luminescence excitation spectrum).", "Measured: volume 12.36 Å³/atom (diffraction)."], "structure": {"cell": {"a": 7.084, "b": 10.984, "c": 5.093, "beta": 131.81}, "sites": [["Y", "4e", 0, 0.1284, 0.25], ["Nb", "4e", 0, 0.6081, 0.25], ["O", "8f", 0.1604, 0.2896, 0.6617], ["O", "8f", 0.2469, 0.4676, 0.2016]], "relaxed_in": "r²SCAN", "before_relaxation": {"source": "a measured one from the Crystallography Open Database", "space_group": "C2/c", "cell": {"a": 7.037, "b": 10.945, "c": 5.072, "beta": 131.37}, "sites": [["Y", "4e", 0, 0.1288, 0.25], ["Nb", "4e", 0, 0.6055, 0.25], ["O", "8f", 0.1568, 0.2918, 0.6626], ["O", "8f", 0.2451, 0.4681, 0.2032]]}}, "notes_on_the_results": {"notes": ["Through its 8 O, Y shares edges with 4 Y and 4 Nb, and corners with 4 Nb. Through its 6 O, Nb shares edges with 4 Y and 2 Nb, and corners with 4 Y.", "Another structure of this formula, one from the Materials Project in space group I4_1/a, lies 3 meV per atom above the crystal, which counts as a tie, and has nearly the same volume.", "The relaxed crystal is itself among the listed phases, one from the Materials Project, and the Materials Project or the COD lists a sample in its space group.", "No moments survive from a start with parallel spins.", "The band gap is indirect, from Γ to a point near k = (0.11, 0.01, 0.38). The least direct gap lies at a point near k = (0, 0.85, 0). Here k is in the reciprocal axes of the conventional cell."]}, "run_times": {"relaxation_and_ground_state": ["The learned potential PET-MAD, first guess at the structure, which DFT may not use (12 atoms): 15 s on 4 vCPUs (AMD EPYC).", "r²SCAN single point, 2 runs (12 atoms): 14 s (288 k-points) and 17 s (75 k-points, spin-polarised) on 4 vCPUs (Intel Xeon).", "r²SCAN relaxation (12 atoms, 75 k-points, 6 steps): 10 s on 4 vCPUs (AMD EPYC).", "r²SCAN single point with band energies, 3 runs (12 atoms, 75 k-points): from 4 s (bands at 27 k-points) to 9 s (bands at 111 k-points) on 4 vCPUs (AMD EPYC 9R45), summing to 19 s.", "Together these used 5.0 vCPU-minutes."]}}